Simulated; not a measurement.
{"formula": "C22H26CdN4O6", "space_group": "C2", "property": "spin–orbit splittings at the band edges", "method": {"name": "r²SCAN with spin–orbit coupling", "program": "dft", "known_error": "In our tests on 11 semiconductors with no atom heavier than tellurium, r²SCAN's split-off energies were typically 5% under the measured ones (in Carrier and Wei, arXiv:cond-mat/0403409), while its gaps are usually too narrow, and its spin splittings have had only one test against measurement (Sakano et al., arXiv:1205.3005)."}, "notes": ["The bands, and so the gap, were made self-consistent with spin–orbit coupling, with no atom moved.", "Coordinates of k are in the reciprocal axes of the conventional cell.", "The remaining notes are on the crystal's structure and ground state.", "The gap in r²SCAN+rVV10 is typically 20 to 30% too narrow, by our tests."], "caution": "The crystal's structure or ground state is in some doubt; see the notes after the results.", "values": {"r²SCAN_gap_without_the_coupling_eV": 4.13, "r²SCAN_gap_with_the_coupling_eV": 4.13, "valence_top_at": "near k = (0, 0, 0.42)", "conduction_bottom_at": "zone-boundary point k = (1, 0, 0)", "valence_spin_splitting_meV": 0, "valence_spin_splitting_coefficient_α_eV_Å": "under 0.05", "conduction_spin_splitting_meV": 0, "conduction_spin_splitting_coefficient_α_eV_Å": "under 0.05"}, "structure": {"cell": {"a": 27.44, "b": 5.269, "c": 7.535, "beta": 100.31}, "sites": [["N", "4c", 0.0515, 0, 0.9009], ["N", "4c", 0.0911, 0.245, 0.5178], ["H", "4c", -0.0008, 0.1162, 0.6818], ["H", "4c", 0.0518, 0.1585, 0.9793], ["H", "4c", 0.043, 0.8926, 0.6306], ["H", "4c", 0.086, 0.9231, 0.9283], ["H", "4c", 0.0851, 0.0779, 0.4477], ["H", "4c", 0.1257, 0.5955, 0.5324], ["H", "4c", 0.1418, 0.1877, 0.2605], ["H", "4c", 0.1284, 0.4395, 0.9885], ["H", "4c", 0.184, 0.2791, 0.4547], ["H", "4c", 0.157, 0.7757, 0.8064], ["H", "4c", 0.2278, 0.7051, 0.4561], ["H", "4c", 0.2219, 0.0803, -0.0521], ["H", "4c", 0.2576, 0.0402, 0.2705], ["Cd", "2a", 0, 0.7155, 0], ["C", "4c", 0.0382, 0.062, 0.7086], ["C", "4c", 0.0669, 0.2862, 0.6557], ["C", "4c", 0.0729, 0.5742, 0.2876], ["C", "4c", 0.1126, 0.4516, 0.431], ["C", "4c", 0.1555, 0.3499, 0.3456], ["C", "4c", 0.1568, 0.5697, 0.0515], ["C", "4c", 0.176, 0.5474, 0.2353], ["C", "4c", 0.1729, 0.7611, 0.9487], ["C", "4c", 0.2125, 0.7191, 0.3131], ["C", "4c", 0.209, 0.9318, 0.0274], ["C", "4c", 0.229, 0.9086, 0.2098], ["O", "4c", 0.0484, 0.4272, 0.1708], ["O", "4c", 0.0664, 0.8088, 0.2896], ["O", "4c", 0.0673, 0.491, 0.7357]], "relaxed_in": "r²SCAN+rVV10", "starting_structure": "a measured one from the Crystallography Open Database"}, "ground_state": {"method": "r²SCAN+rVV10", "program": "dft", "energy_above_hull_meV_per_atom": 134, "magnetic_order": "none"}, "notes_on_the_results": {"notes": ["Without the coupling, neither edge is a threefold level that lies clear of the other bands, so no split-off energy is given.", "Spins at the valence edge: the band's two branches lie within 1 meV of each other. Near the zone-boundary point k = (0, 0, 0.5) they have no splitting that is linear in k, or one with a coefficient under 0.05 eV Å. The fit gives about 0.009, which is too small to be resolved here.", "Spins at the conduction edge: the band's two branches lie within 1 meV of each other. Near the zone-boundary point k = (1, 0, 0) they have no splitting that is linear in k, or one with a coefficient under 0.05 eV Å.", "The remaining notes are on the crystal's structure and ground state.", "The crystal's relaxation moved far from the starting structure.", "Its volume ends 7% smaller than in the measured structure from which it began. The calculation leaves out thermal and zero-point expansion."]}, "run_times": {"this_property": ["r²SCAN single point, 2 runs (59 atoms): 12 s (25 k-points) and 22 s (80 k-points) on 16 vCPUs (AMD EPYC).", "r²SCAN single point with band energies, 2 runs (59 atoms, 25 k-points): 25 s (bands at 32 k-points) and 35 s (bands at 52 k-points) on 16 vCPUs (AMD EPYC).", "r²SCAN+SOC single point with band energies (59 atoms, 25 k-points, with a search for the band edges over many further k-points): 2.6 min on 16 vCPUs (AMD EPYC).", "Together these used 67 vCPU-minutes."]}}